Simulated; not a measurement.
{"material": "amorphous Al₇₉Si₁₂B₉ oxide", "family": "silicate glasses and oxynitrides", "design": {"base": "Al", "second": "Si", "second_percent": 12, "third": "B", "third_percent": 9, "fourth": null, "fourth_percent": 0, "nitrogen": 0}, "nominal_atomic_percent": {"Al": 30.86, "B": 3.52, "O": 60.94, "Si": 4.69}, "method": "The learned potential PET-MAD-S 1.6 cooled 6 melts of about 100 atoms (starting temperature 3300 to 3600 K) at 92 to 100 K/ps, with its pressure corrected to DFT's, to 45% of their starting temperature, and then to 300 K in a few ps. r²SCAN+rVV10 then relaxed each glass's atoms and volume at 0 K. Springs kept the hot anions from pairing. So fast a quench leaves more disorder than a real glass has, and the composition may really crystallise or unmix. VASP then calculated the cells in r²SCAN+rVV10 at one k-point, without spin. A cell counts as relaxed if no force is over 0.15 eV/Å. A learned potential proposes how the ions follow a strain or a field, and directions in which it slides are pinned. That can leave one cell's modulus a fifth too high. The moduli are Voigt's averages, an upper bound. Neighbours are counted within 1.32 times the cation's usual distance to its three nearest anions, and their means are over the cations. The mean bond length averages each kind of bond's median. The formation energy is from the elements' crystals and molecules, whose runs had their own cutoff and k-meshes, with no correction. The electrons' responses are plain r²SCAN's. The spectrum is of independent electrons on a finer mesh, with the empty bands raised by HSE06's shift. Tauc's line is fitted where α is 30,000 to 200,000 per cm, and no gap is given where it ends well below the cells' lowest transitions. The index is at 633 nm, from ε∞ in a finite field, with that spectrum's dispersion.", "check_against_measurements": {"summary": "Against measurements on dense films and bulk glasses of oxides and oxynitrides, this method's mean error, and its root-mean-square error in a change, were: density 1% low and 5% (45 cases); Young's modulus 18% low and 21% (29 cases); index 1% high and 3% (34 cases); dielectric constant κ 3% low and 37% (76 cases); Tauc gap 13% low and 23% (31 cases, and 1 with no value). Over amorphous materials of all sorts, they were 1% high and 2% for 50 bond lengths, and 1% high and 13% for 53 coordination numbers. No formation energy or thermal conductivity was compared.", "properties": {"density": {"bar": "met", "least_change_taken_as_resolved": "12%"}, "Young's modulus": {"bar": "missed, with an error in a change of 21% (23% among films), against a bar of 11% and 64% for predicting no change", "least_change_taken_as_resolved": "26%"}, "refractive index": {"bar": "missed, with an error in a change of 4.1% among films, against a bar of 3.5% and 19% for predicting no change", "least_change_taken_as_resolved": "7%"}, "dielectric constant κ": {"bar": "missed, with an error in a change of 37% (45% among films), against a bar of 15% and 90% for predicting no change", "least_change_taken_as_resolved": "45%"}, "Tauc gap": {"bar": "missed, with an error in a change of 23%, against a bar of 9% and 39% for predicting no change", "least_change_taken_as_resolved": "26%"}, "mean bond length": {"bar": "missed, with an error in a change of 2.7% among films, against a bar of 2% and 22% for predicting no change", "least_change_taken_as_resolved": "4%"}, "mean coordination number": {"bar": "missed, with an error in a change of 13% (15% among films), against a bar of 10% and 69% for predicting no change", "least_change_taken_as_resolved": "17%"}}}, "density_g_per_cm3": {"mean": 3.031, "standard_error": 0.046, "cells": 6}, "youngs_modulus_gpa": {"mean": 140.253, "standard_error": 6.537, "cells": 6}, "refractive_index": {"mean": 1.651, "standard_error": 0.011, "cells": 4}, "static_dielectric_constant": {"mean": 8.01, "standard_error": 0.448, "cells": 4}, "tauc_gap_ev": {"mean": 5.963, "standard_error": 0.092, "cells": 4}, "mean_coordination": {"mean": 4.427, "standard_error": 0.047, "cells": 6}, "mean_bond_length_angstrom": {"mean": 1.768, "standard_error": 0.005, "cells": 6}, "formation_energy_ev_per_atom": {"mean": -3.117, "standard_error": 0.005, "cells": 6}, "reuss_lower_bound_on_youngs_modulus_gpa": 129.266, "neighbours": {"Al": {"O": {"number": 4.632, "median_distance_angstrom": 1.815}}, "B": {"O": {"number": 3.19, "median_distance_angstrom": 1.395}}, "O": {"Al": {"number": 2.348, "median_distance_angstrom": 1.815}, "B": {"number": 0.184, "median_distance_angstrom": 1.395}, "Si": {"number": 0.307, "median_distance_angstrom": 1.63}}, "Si": {"O": {"number": 4.0, "median_distance_angstrom": 1.63}}}, "spectrum": {"note": "Near and below the gap it includes the defect states that so fast a quench leaves.", "photon_energy_ev": [5.0, 5.5, 6.0, 6.5, 7.0, 7.5, 8.0, 8.5, 9.0], "epsilon_2": [0.0, 0.001, 0.017, 0.079, 0.173, 0.336, 0.515, 0.776, 0.988]}, "notes_on_the_results": {"remarks": ["HSE06's highest filled and lowest empty levels at Γ, which may be a defect's, lie 5.87, 5.66, 5.61, 5.79 eV apart in the cells. It puts the six levels on each side of the gap 1.15 eV further apart, on average, than r²SCAN does.", "Tauc's line is fitted to the cells' mean r²SCAN spectrum of independent electrons, raised by that much, where α is 30,000 to 200,000 cm⁻¹. α first reaches 10,000 cm⁻¹ at 6.40 eV and 100,000 cm⁻¹ at 7.90 eV.", "The cells' own indices are 1.656, 1.620, 1.666, 1.661, and those cells' mean density is 3.043 g/cm³."]}, "run_times": ["melt and quench on the learned potential PET-MAD-S 1.6 (with VASP's single points, to correct its pressure), 6 runs (97 to 102 atoms): 6,407 to 7,447 s each on 4 vCPUs (AMD EPYC).", "r²SCAN+rVV10 relaxation in VASP, 6 runs (97 to 102 atoms): 224 to 416 s each on 16 vCPUs (AMD EPYC).", "r²SCAN response to a field in VASP, 4 runs (97 to 100 atoms): 492 to 719 s each on 16 vCPUs (AMD EPYC).", "r²SCAN+rVV10 force constants in VASP, 4 runs (97 to 100 atoms): 397 to 549 s each on 16 vCPUs (AMD EPYC).", "r²SCAN+rVV10 elastic constants in VASP, 6 runs (97 to 102 atoms): 505 to 7,185 s each on 16 vCPUs (AMD EPYC, Intel Xeon).", "HSE06 levels in VASP, 4 runs (97 to 100 atoms): 76 to 114 s each on 16 vCPUs (AMD EPYC, Intel Xeon).", "r²SCAN optical spectrum in VASP, 4 runs (97 to 100 atoms): 295 to 844 s each on 16 vCPUs (AMD EPYC)."]}